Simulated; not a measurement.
{"material": "amorphous SiO₂/largely crystalline HfO₂ with an oxide layer of 50% Al and 50% Ti, at 3.6×10¹⁴ cations/cm²", "family": "thinner and thicker dipole layers between amorphous silica and largely crystalline hafnia", "design": {"dopant": "Al", "codopant": "Ti", "share": 50, "cations": 4}, "added_cations_1e14_per_cm2": {"Al": 1.81, "Ti": 1.81}, "method": "Learned potentials made this structure. NEP89 quenched the two films, and PET-MAD relaxed them, and then, with every mass set to 25 u, melted the middle of the stack at 5000 K, held it at 3200 K for 4.5 ps, cooled it to 1400 K in 9 ps and then to 100 K, and relaxed it. r²SCAN at 500 eV (PAW, Γ point, dipole correction) then relaxed it for up to 12 steps, towards 0.12 eV/Å. Atoms tagged 0 stayed where the potentials put them, and those tagged 2 moved as one body. The undoped stacks' and crystalline oxides' values were calculated beforehand in the DFT code, with the same PAW files. A threshold shift is the vacuum step of a blank, which is the same stack with a layer of HfO₂, less this stack's. The blank's layer has as many cations as this one. What HSE06 adds to the blank is taken from a blank with eight. No cell was tested for whether bonds still join the silica to the hafnia.", "check_against_measurements": "At this dose the method failed its check. With La, Al and Y, mean shifts from the blank were 0.165 V off, where predicting no shift gives 0.166, though the three came out in the measured order. From the stack with no layer, which wasn't the check's zero, they were 0.05 V off. The measured values were interpolated or scaled from other doses, and the other elements and quantities are unchecked at this one. Measured with Al alone, in other stacks: +40 mV for each 10¹⁴/cm² (Suarez-Segovia et al., IEEE Electron Device Letters), and +0.12 V for 0.56 nm of its oxide (Zheng et al., IEEE Transactions on Electron Devices, 2022). Measured with Ti alone, in other stacks: about +0.25 V for 1 nm of its oxide (Maeng et al., Applied Physics Letters 96, 082905, 2010).", "limits": "There is no silicon channel, gate metal or fixed charge, and the layer was put at the interface by hand. The potentials have no explicit long-range electrostatics. PET-MAD's energies favour large dipoles more than r²SCAN's do, so it probably exaggerates differences between layers. The slab's free faces can set its gap. The melt's height is fixed by an assumed volume for each oxide, which the added thickness mostly repeats.", "note": "This is one small glass. Its step scatters from glass to glass by 0.6 to 1.2 V, depending on the layer, so only the mean of many is a prediction. A state's shares are as the DFT code divides it among the atoms, and another division would give other shares.", "zero_of_the_shifts": "The blank only adds HfO₂ to HfO₂, which should shift nothing, yet its vacuum step lies 0.21 ± 0.05 V from that of the stack with no layer, for an unknown cause. So the zero of these shifts is unsure by about that much, and those from the blank were mostly more negative than the measured ones.", "threshold_shift_of_all_cells_V": {"mean": 0.027, "standard_error": 0.071, "cells": 127, "mean_from_the_stack_with_no_layer": 0.244}, "r2SCAN": {"vacuum_step_hafnia_less_silica_eV": -2.906, "slab_gap_eV": 3.64, "highest_filled_state_shares": {"Si": 0.04, "O": 0.95, "Hf": 0.0, "Ti": 0.0, "Al": 0.01}, "lowest_empty_state_shares": {"Si": 0.0, "O": 0.39, "Hf": 0.58, "Ti": 0.02, "Al": 0.0}, "threshold_shift_V": 0.69, "largest_force_left_eV_per_angstrom": 0.057, "dopants": {"Al": {"effective_coordination_number": 3.94, "oxygen_bond_angstrom": 1.758, "share_of_its_oxygens_on_Si": 0.5, "share_of_its_oxygens_on_Hf": 0.38}, "Ti": {"effective_coordination_number": 3.89, "oxygen_bond_angstrom": 1.838, "share_of_its_oxygens_on_Si": 0.67, "share_of_its_oxygens_on_Hf": 0.33}}, "Si_O_Si_bridges": 41, "oxygens_on_one_Si": 14, "O_O_bonds": 0}, "structure_from_the_learned_potentials": {"cell_angstrom": [10.5, 10.5, 28.0], "elements": "Si O Si Si Si O O Si O O Si O O O O O Si O Si O O O O Si O Si Si O O O O Si O O O Si Si Si O O O Si Si Si Si O Si O O O O O O Si O O Si O O O O O O O O O Si O O Si O O Hf Hf O O O O Hf O Hf O O O O O O O Hf O O O O Hf Hf O O O Hf Hf O O Hf Hf O O O Hf O O O O O O O Hf Hf O Hf O O O O O O O O Hf O Hf O Hf Hf O O Hf O Hf O Hf O Hf Hf O O O Ti Al O O Al O O Ti O", "tags": "00010100000110000111010101100011010000111011011010101100001101001110101121222121112211121121222212212221221122112221221111221112121121122122111111111111111", "positions_angstrom": [[4.517, 4.554, 6.38], [3.075, 4.313, 7.073], [4.161, 9.939, 6.397], [5.512, 5.079, 15.087], [8.043, 7.101, 6.463], [4.276, 0.653, 10.412], [4.951, 3.144, 5.724], [3.866, 0.668, 8.878], [1.1, 3.578, 8.74], [8.564, 9.489, 8.829], [5.426, 1.963, 6.741], [0.459, 8.56, 9.919], [9.726, 3.464, 10.642], [9.339, 2.092, 8.468], [1.422, 2.11, 6.633], [8.844, 5.83, 5.866], [1.598, 0.598, 7.214], [9.71, 0.167, 10.797], [5.035, 1.257, 11.716], [9.217, 0.611, 13.27], [9.036, 8.365, 6.525], [4.359, 5.472, 11.953], [6.899, 2.22, 7.306], [8.639, 7.949, 14.962], [2.257, 0.732, 8.692], [4.718, 6.883, 11.233], [9.449, 9.205, 10.175], [7.51, 6.721, 7.96], [4.508, 1.939, 8.094], [8.569, 0.456, 6.571], [0.439, 6.931, 12.086], [9.301, 6.925, 12.153], [5.689, 4.797, 7.487], [2.428, 3.787, 12.724], [2.621, 10.382, 6.178], [6.006, 6.187, 8.259], [9.541, 4.578, 6.582], [8.461, 1.982, 7.087], [5.539, 7.854, 12.358], [5.583, 6.441, 9.869], [8.747, 8.168, 11.237], [9.264, 9.726, 7.361], [4.014, 4.057, 12.636], [1.071, 3.018, 13.131], [1.624, 3.633, 7.187], [3.279, 7.654, 11.008], [10.434, 0.413, 12.237], [5.227, 0.574, 5.926], [5.659, 6.553, 14.52], [0.638, 4.596, 6.323], [10.354, 4.075, 13.064], [5.017, 7.252, 7.538], [0.999, 9.644, 12.393], [5.698, 8.058, 13.987], [9.304, 4.631, 8.215], [4.519, 5.859, 5.389], [5.155, 7.275, 5.912], [0.322, 10.137, 7.406], [6.903, 4.348, 15.339], [4.734, 2.868, 11.826], [6.736, 7.377, 5.528], [10.041, 8.712, 15.172], [4.384, 8.617, 5.491], [4.37, 9.854, 8.037], [7.148, 8.687, 14.68], [8.656, 5.546, 11.641], [9.092, 4.029, 12.028], [8.979, 3.137, 6.065], [4.608, 9.04, 14.751], [10.008, 3.449, 9.1], [4.325, 0.592, 13.028], [7.942, 3.128, 12.611], [3.649, 2.833, 21.091], [1.888, 6.459, 18.417], [8.892, 1.422, 20.605], [3.651, 1.46, 22.565], [1.902, 3.95, 20.789], [5.488, 10.409, 16.798], [0.15, 2.836, 21.086], [7.245, 2.492, 18.943], [5.44, 1.25, 18.471], [1.88, 2.473, 17.091], [5.398, 1.422, 20.605], [3.647, 6.72, 22.536], [0.258, 0.005, 18.626], [0.156, 5.3, 18.833], [8.862, 10.063, 17.079], [1.904, 9.207, 20.777], [5.336, 6.404, 18.458], [6.621, 1.244, 14.459], [7.15, 4.281, 22.609], [5.391, 7.85, 17.067], [3.646, 4.278, 22.611], [0.153, 8.09, 21.057], [5.398, 5.428, 22.175], [8.898, 3.948, 20.794], [9.042, 2.428, 17.013], [3.655, 9.516, 22.595], [8.902, 0.166, 22.183], [0.256, 9.148, 16.971], [5.397, 3.948, 20.799], [0.152, 4.281, 22.604], [7.152, 8.087, 21.061], [3.606, 3.79, 17.35], [0.149, 6.72, 22.529], [5.395, 6.675, 20.583], [3.631, 2.508, 18.975], [8.861, 6.404, 18.37], [5.407, 9.205, 20.78], [1.902, 6.68, 20.579], [1.831, 10.441, 16.487], [0.008, 7.794, 18.588], [7.147, 1.462, 22.566], [0.154, 9.518, 22.595], [0.151, 1.462, 22.556], [8.905, 1.069, 18.519], [3.654, 8.088, 21.059], [7.147, 6.721, 22.537], [7.408, 3.682, 17.115], [3.631, 7.805, 18.869], [9.093, 4.96, 16.933], [8.801, 6.975, 13.708], [8.894, 6.677, 20.58], [7.156, 9.517, 22.6], [7.04, 5.26, 18.411], [4.816, 5.284, 16.587], [2.011, 7.897, 16.917], [1.901, 5.428, 22.168], [1.868, 4.974, 16.969], [7.147, 2.834, 21.092], [0.177, 2.544, 19.0], [7.066, 9.115, 17.284], [8.899, 5.428, 22.17], [3.625, 10.475, 18.505], [7.078, 0.01, 18.777], [5.404, 0.166, 22.184], [1.905, 1.424, 20.603], [0.184, 3.837, 17.42], [8.902, 9.205, 20.778], [1.905, 0.166, 22.181], [5.464, 2.822, 17.208], [1.923, 1.092, 18.592], [3.742, 9.023, 17.069], [7.21, 7.796, 18.9], [3.645, 5.231, 18.784], [6.589, 0.91, 11.729], [1.511, 8.207, 11.362], [2.091, 1.471, 15.595], [8.333, 7.467, 16.553], [1.086, 2.442, 14.646], [7.677, 1.449, 13.005], [0.875, 1.736, 12.162], [3.793, 1.62, 15.507], [5.036, 0.541, 14.691], [4.496, 4.188, 14.207]]}, "structure_after_r2SCAN": {"cell_angstrom": [10.5, 10.5, 28.0], "elements": "Si O Si Si Si O O Si O O Si O O O O O Si O Si O O O O Si O Si Si O O O O Si O O O Si Si Si O O O Si Si Si Si O Si O O O O O O Si O O Si O O O O O O O O O Si O O Si O O Hf Hf O O O O Hf O Hf O O O O O O O Hf O O O O Hf Hf O O O Hf Hf O O Hf Hf O O O Hf O O O O O O O Hf Hf O Hf O O O O O O O O Hf O Hf O Hf Hf O O Hf O Hf O Hf O Hf Hf O O O Ti Al O O Al O O Ti O", "tags": "00010100000110000111010101100011010000111011011010101100001101001110101121222121112211121121222212212221221122112221221111221112121121122122111111111111111", "positions_angstrom": [[4.517, 4.554, 6.38], [3.075, 4.313, 7.073], [4.161, 9.939, 6.397], [5.719, 4.962, 14.914], [8.043, 7.101, 6.463], [4.328, 0.607, 10.407], [4.951, 3.144, 5.724], [3.866, 0.668, 8.878], [1.1, 3.578, 8.74], [8.564, 9.489, 8.829], [5.426, 1.963, 6.741], [0.503, 8.515, 9.822], [9.766, 3.349, 10.644], [9.339, 2.092, 8.468], [1.422, 2.11, 6.633], [8.844, 5.83, 5.866], [1.598, 0.598, 7.214], [9.796, 0.126, 10.725], [5.151, 1.245, 11.65], [9.388, 0.597, 13.186], [9.036, 8.365, 6.525], [4.438, 5.479, 11.922], [6.899, 2.22, 7.306], [8.837, 7.832, 14.812], [2.257, 0.732, 8.692], [4.795, 6.878, 11.186], [9.505, 9.168, 10.117], [7.51, 6.721, 7.96], [4.508, 1.939, 8.094], [8.569, 0.456, 6.571], [0.548, 6.877, 11.967], [9.416, 6.851, 12.027], [5.689, 4.797, 7.487], [2.57, 3.743, 12.611], [2.621, 10.382, 6.178], [6.006, 6.187, 8.259], [9.541, 4.578, 6.582], [8.461, 1.982, 7.087], [5.671, 7.831, 12.272], [5.644, 6.416, 9.857], [8.829, 8.12, 11.187], [9.264, 9.726, 7.361], [4.149, 4.019, 12.506], [1.229, 2.944, 12.997], [1.624, 3.633, 7.187], [3.376, 7.658, 10.946], [10.577, 0.382, 12.12], [5.227, 0.574, 5.926], [5.834, 6.453, 14.382], [0.638, 4.596, 6.323], [10.5, 3.996, 13.005], [5.017, 7.252, 7.538], [1.127, 9.607, 12.282], [5.869, 7.969, 13.888], [9.304, 4.631, 8.215], [4.519, 5.859, 5.389], [5.155, 7.275, 5.912], [0.322, 10.137, 7.406], [7.12, 4.253, 15.166], [4.88, 2.862, 11.663], [6.736, 7.377, 5.528], [10.246, 8.591, 14.962], [4.384, 8.617, 5.491], [4.37, 9.854, 8.037], [7.328, 8.575, 14.591], [8.773, 5.465, 11.543], [9.197, 3.968, 12.015], [8.979, 3.137, 6.065], [4.77, 8.942, 14.65], [10.008, 3.449, 9.1], [4.466, 0.655, 13.031], [8.047, 3.095, 12.645], [3.881, 2.555, 20.884], [2.138, 6.174, 18.203], [9.124, 1.144, 20.399], [3.883, 1.183, 22.359], [2.134, 3.673, 20.582], [5.708, 10.236, 16.628], [0.382, 2.558, 20.88], [7.495, 2.262, 18.74], [5.675, 1.041, 18.274], [2.026, 2.224, 16.923], [5.63, 1.144, 20.398], [3.879, 6.442, 22.33], [0.501, -0.249, 18.398], [0.397, 5.049, 18.648], [9.082, 9.845, 16.905], [2.136, 8.93, 20.57], [5.533, 6.14, 18.248], [6.827, 1.145, 14.42], [7.382, 4.003, 22.403], [5.618, 7.646, 16.901], [3.878, 4.0, 22.405], [0.385, 7.813, 20.851], [5.63, 5.151, 21.968], [9.13, 3.67, 20.588], [9.268, 2.209, 16.799], [3.887, 9.239, 22.389], [9.134, -0.112, 21.976], [0.495, 8.909, 16.773], [5.629, 3.671, 20.593], [0.384, 4.003, 22.397], [7.384, 7.809, 20.855], [3.83, 3.49, 17.058], [0.381, 6.443, 22.322], [5.627, 6.398, 20.376], [3.853, 2.254, 18.739], [9.092, 6.182, 18.176], [5.639, 8.927, 20.573], [2.134, 6.402, 20.372], [2.091, 10.205, 16.242], [0.241, 7.549, 18.397], [7.379, 1.185, 22.36], [0.386, 9.24, 22.389], [0.383, 1.184, 22.35], [9.138, 0.85, 18.304], [3.886, 7.81, 20.852], [7.379, 6.443, 22.331], [7.651, 3.487, 16.89], [3.852, 7.532, 18.672], [9.332, 4.759, 16.739], [8.927, 6.839, 13.583], [9.126, 6.399, 20.373], [7.388, 9.24, 22.394], [7.266, 5.037, 18.199], [4.998, 5.096, 16.398], [2.233, 7.656, 16.73], [2.133, 5.151, 21.961], [2.091, 4.719, 16.744], [7.379, 2.557, 20.886], [0.376, 2.284, 18.81], [7.285, 8.906, 17.127], [9.131, 5.151, 21.963], [3.847, 10.213, 18.32], [7.298, -0.211, 18.605], [5.636, -0.111, 21.977], [2.137, 1.146, 20.397], [0.403, 3.606, 17.233], [9.134, 8.928, 20.571], [2.137, -0.111, 21.975], [5.739, 2.65, 17.047], [2.16, 0.836, 18.391], [3.954, 8.787, 16.867], [7.457, 7.561, 18.713], [3.868, 4.949, 18.562], [6.701, 0.872, 11.687], [1.59, 8.172, 11.235], [2.294, 1.28, 15.412], [8.594, 7.293, 16.381], [1.315, 2.293, 14.48], [7.832, 1.396, 12.927], [1.027, 1.695, 11.994], [3.994, 1.616, 15.523], [5.237, 0.492, 14.658], [4.7, 4.054, 14.056]]}, "run_times": ["melt and quench of 2 cells with the learned potential PET-MAD, 64 runs (155 atoms): 1,878 to 4,129 s each on 4 vCPUs (AMD EPYC, Intel Xeon).", "r²SCAN relaxation, 128 runs (155 atoms): 105 to 705 s each on 16 vCPUs (AMD EPYC, Intel Xeon).", "HSE06 single point, 4 runs (155 atoms): 358 to 824 s each on 16 vCPUs (AMD EPYC, Intel Xeon)."]}